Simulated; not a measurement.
{"formula": "Sr3Co2IrO9", "space_group": "C2", "property": "refractive index and optical absorption", "method": {"name": "r²SCAN+U by independent particles, moved to HSE06's gap, without excitons, local fields, phonons or spin–orbit coupling", "program": "dft", "known_error": "We have no test on magnets, and in our tests on 54 other crystals with direct gaps over 1.2 eV, it missed the refractive index measured below the gap by 3% on average."}, "notes": ["Spin–orbit coupling, which is left out, may change the gap and this spectrum.", "The onsets share the error of HSE06's gap. In our tests on 44 magnetic insulators of 3d metals, HSE06 missed the measured gap, mostly an edge of absorption, by 0.7 eV on average, and was usually too wide.", "The remaining notes are on the crystal's structure and ground state.", "The magnetic orders were compared without spin–orbit coupling, which is strong on Ir, and can change which is lowest.", "r²SCAN+U can choose the wrong magnetic order, or give one to a crystal that really has none.", "With a U, an order of the d orbitals can distort a crystal far more than it really does."], "caution": "Some of these results are doubtful; see the notes after them.", "values": {"refractive_index_at_long_wavelengths": 2.57, "electronic_permittivity": 6.63, "refractive_index_at_589_nm": 3.07, "refractive_index_at_589_nm_by_polarisation": {"at 40° from a": 2.94, "along b": 3.09, "at 40° from c": 3.17}, "birefringence_at_long_wavelengths": 0.064, "birefringence_at_589_nm": 0.225, "abbe_number": null, "onset_of_direct_absorption_at_1_per_μm_eV": 2.1, "onset_above_band_gap_eV": 0.47, "onset_of_direct_absorption_at_10_per_μm_eV": 2.39, "direct_absorption_at_589_nm_per_μm": 1.1, "efficiency_of_an_ideal_solar_cell_0.5_μm_thick_by_direct_absorption_percent": 19.9}, "structure": {"cell": {"a": 9.669, "b": 5.518, "c": 6.781, "beta": 90.81}, "sites": [["Sr", "2a", 0, 0, 0], ["Sr", "4c", 0.1659, 0.4996, 0.3285], ["Co", "4c", 0.1666, 0.5018, 0.8509], ["Ir", "2b", 0, 0.0023, 0.5], ["O", "2a", 0, 0.4862, 0], ["O", "4c", 0.0831, 0.7583, 0.6638], ["O", "4c", 0.0864, 0.2526, 0.6593], ["O", "4c", 0.1597, 0.9996, 0.3349], ["O", "4c", 0.2464, 0.232, 0.0024]], "relaxed_in": "r²SCAN+U (U = 2.3 eV on Co)", "starting_structure": "a calculated one from the Alexandria database"}, "ground_state": {"method": "r²SCAN+U", "program": "dft", "energy_above_hull_meV_per_atom": 20, "magnetic_order": "antiferromagnetic", "kind_of_order_is_decided_in_this_method": false}, "notes_on_the_results": {"notes": ["Every transition is moved up by 1.06 eV, which makes the least direct gap 1.64 eV, as in HSE06. That is also its band gap, to within 0.02 eV.", "The transition across r²SCAN+U's least direct gap is forbidden or nearly so: its Kane energy 2|p|²/m is under 0.01 eV. No transition at that point up to 3.0 eV higher has a mean Kane energy of 1 eV.", "Direct absorption that is under 1 per μm, but can still matter in a thick piece, begins at the least direct gap of 1.64 eV.", "Some polarisation reaches 1 per μm at 2.08 eV, and at 2.23 eV all of them do, a spread of 0.15 eV. The first polarisation lies along b and the last at 40° from c, 90° apart.", "Up to 9 eV, the mean ε₂, smoothed by 0.1 eV, has peaks of 9.9 at 3.4 eV and 3.2 at 6.9 eV.", "Light of 589 nm lies above the direct gap, so the index there is the real part of a complex one, which we haven't tested and which can change fast with the wavelength. The mean index rises by 0.3764 from 656 to 486 nm, for an Abbe number of 5.5, which doesn't count, since the crystal absorbs at or near those wavelengths.", "Sunlight (AM1.5G) offers 24.6 mA/cm² above the band gap of 1.63 eV, of which a film 500 nm thick on a mirror, with no reflection at its front, absorbs 16.4. With only the radiative loss of a perfect absorber with that gap, a film's efficiency would be 19.9%. That is as uncertain as the absorption near the edge.", "The shift exceeds the gap that it corrects, so the strength of the absorption near the edge is uncertain. Where that absorption is strong, the index is uncertain too, even at long wavelengths. In a magnet one shift for all transitions is crude, and those within an ion's own shell, which colour many such crystals, are missing. If p, d or f levels of Ir form a band edge, spin–orbit coupling mixes them, which can brighten a weak or forbidden transition, though not one that parity forbids, and can shrink the spread between polarisations.", "HSE06 can hold up moments and open a false gap in a compound of a 4d or 5d metal that is really a metal, as many ruthenates and molybdates are.", "The remaining notes are on the crystal's structure and ground state.", "The crystal's relaxation began in space group P-3m1 with 15 atoms in the primitive cell, and didn't keep that symmetry.", "The crystal has moments on Ir, which has no U, and in our tests on such compounds the gap in r²SCAN+U was typically a third of HSE06's."]}, "run_times": {"this_property": ["HSE06 single point with band energies (30 atoms, 30 k-points, bands at 6 k-points, spin-polarised): 2.2 min on 16 vCPUs (AMD EPYC).", "r²SCAN+U single point with independent-particle optics (30 atoms, 120 k-points, 60-point k-mesh for the optics, 277 bands, k·p interpolation between the k-points, spin-polarised): 3.7 min on 16 vCPUs (AMD EPYC).", "r²SCAN+U single point with independent-particle optics (30 atoms, 120 k-points, 1 k-point for the optics, 98 empty bands, spin-polarised): 1.9 min on 16 vCPUs (AMD EPYC).", "Together these used 2.1 vCPU-hours."]}}